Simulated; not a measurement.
{"formula": "CaMnSe2", "space_group": "R-3m", "property": "altermagnetism and spin splitting", "method": {"name": "r²SCAN", "program": "dft", "known_error": "Its classing of a given order agreed with a second analysis for all 137 antiferromagnets in our tests, so it is as sure as the calculated order and structure."}, "notes": ["These values belong to the calculated collinear order, which may well not be the real one, and another order would have others.", "The remaining notes are on the crystal's structure and ground state.", "r²SCAN can choose the wrong magnetic order, or give one to a crystal that really has none."], "caution": "The crystal's structure or ground state is in some doubt; see the notes after the results.", "structure": {"cell": {"a": 4.033, "c": 19.627}, "sites": [["Ca", "3a", 0, 0, 0], ["Mn", "3b", 0, 0, 0.5], ["Se", "6c", 0, 0, 0.2426]], "relaxed_in": "r²SCAN", "starting_structure": "a calculated one from the Materials Project"}, "values": {"is_altermagnet": false, "largest_spin_moment_within_a_sphere_μB": 4.49}, "ground_state": {"method": "r²SCAN", "program": "dft", "energy_above_hull_meV_per_atom": 59, "magnetic_order": "antiferromagnetic"}, "notes_on_the_results": {"notes": ["In the calculated order, spins are opposed in 2/3 of the Mn–Mn pairs at 4.03 Å. The real crystal's pattern can be another.", "It isn't an altermagnet, since a translation takes one spin's atoms to the other's, which makes the two spins' bands the same at every k-point. None of the orders that were searched is one.", "The remaining notes are on the crystal's structure and ground state.", "Without a U, the gap in r²SCAN of a compound with moments on an open d shell can be several times too narrow."]}}